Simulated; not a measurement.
{"formula": "HfS1.778Se0.222", "space_group": "P-3m1", "property": "random alloy", "of": {"alloy": "Hf(S1-xSex)2", "x": 0.111}, "method": {"name": "r²SCAN+rVV10 on a special quasirandom cell of 81 atoms, at 0 K and without the entropy of mixing; the gap is HSE06's without spin–orbit coupling, self-consistent on one k-point, plus what a dense mesh adds in the end members, and with degenerate band edges averaged", "program": "The DFT code, and icet 4.0 for the arrangement", "known_error": "In our tests on 150 semiconductors to which it gave 1 to 4 eV, HSE06 missed the measured gap by 0.3 eV on average, and was up to about 1 eV too narrow in ionic ones; in 15 alloys, mostly of tetrahedral semiconductors, its bowing was 0.2 eV off on average."}, "notes": ["A point with no name holds a band edge of an end member, and in the alloy may lie on a valley's slope.", "The distances are means over each shared site's 3 nearest atoms.", "The formation energy is relative to hcp Hf, orthorhombic S₈ and trigonal Se.", "Our list of phases has no other structure of this formula, so none was compared.", "Coordinates of k are in the reciprocal axes of the conventional cell."], "values": {"band_gap_eV": 1.74, "band_gap_with_spin_orbit_eV": 1.72, "gap_type": "indirect", "valence_top_at": "near k = (0.07, 0.02, 0)", "conduction_bottom_at": "L", "least_direct_gap_at_the_points_calculated_eV": 2.71, "gaps_to_the_conduction_edge_at_other_points_eV": {"M": 1.87, "near k = (0, 0.29, 0.26)": 2.11}, "bowing_at_this_x_eV": 0.41, "end_members_gaps_in_this_structure_eV": {"HfS2": 1.85, "HfSe2": 1.16}, "mixing_energy_meV_per_atom": 1.3, "interaction_parameter_eV_per_shared_site": 0.019, "formation_energy_eV_per_atom": -1.776, "density_g_per_cm3": 6.16, "volume_Å3_per_atom": 22.74, "volume_above_vegards_law_percent": 0.3, "mean_nearest_neighbour_distances_Å": {"Hf–S": 2.54, "Hf–Se": 2.66}}, "structure": {"cell": {"a": 3.643, "c": 5.935}, "sites": [["Hf", "1a", 0, 0, 0], [{"S": 0.889, "Se": 0.111}, "2d", "1/3", "2/3", 0.2446]], "relaxed_in": "r²SCAN+rVV10", "starting_structure": "one between the relaxed HfS2 and HfSe2, both begun in the structure of HfS2, which is a calculated one from the Materials Project"}, "ground_state": {"method": "r²SCAN+rVV10", "program": "dft", "energy_above_hull_meV_per_atom": 1}, "notes_on_the_results": {"notes": ["The gap with spin–orbit coupling is HSE06's, less the 0.02 eV that the coupling takes from r²SCAN+rVV10's gap in this cell.", "The structure is the supercell's average, in HfS2's symmetry, and the atoms lie up to 0.15 Å from its sites. A learned potential took the relaxation's first steps, and DFT finished it."]}, "run_times": {"this_property": ["r²SCAN+rVV10 single point, 6 runs (3 atoms): from 2 s (144 k-points) to 12 s (216 k-points) on 4 vCPUs, summing to 40 s.", "r²SCAN+rVV10 relaxation, 4 runs (3 atoms): from 19 s (288 k-points, 7 steps) to 28 s (196 k-points, 9 steps) on 4 vCPUs (AMD EPYC), summing to 86 s.", "r²SCAN+rVV10 relaxation (81 atoms, 2×2×2 k-mesh, 7 steps): 14 min on 16 vCPUs (AMD EPYC).", "r²SCAN+rVV10 single point with band energies, 8 runs (3 atoms): from 2 s (196 k-points, bands at 12 k-points) to 5 s (27 k-points, bands at 7 k-points) on 4 vCPUs, summing to 29 s.", "r²SCAN+rVV10 single point with band energies (81 atoms, 1 k-point, bands at 19 k-points): 7.5 min on 16 vCPUs (AMD EPYC).", "r²SCAN+rVV10+SOC single point with band energies, 3 runs (3 atoms): from 8 s (144 k-points, bands at 11 k-points) to 18 s (27 k-points, bands at 7 k-points) on 4 vCPUs, summing to 43 s.", "r²SCAN+rVV10+SOC single point with band energies (81 atoms, 1 k-point, bands at 2 k-points): 42 min on 16 vCPUs (AMD EPYC).", "The learned potential PET-MAD, first guess at the structure, which DFT may not use (3 atoms): 14 s on 4 vCPUs (AMD EPYC).", "The learned potential PET-MAD, relaxations of the shaken end members, with the choice of their supercell (81 atoms): 36 s on 4 vCPUs (AMD EPYC).", "HSE06 single point with band energies, 4 runs (3 atoms, bands at 7 k-points): from 27 s to 47 s (both of those: 27 k-points) on 16 vCPUs, summing to 2.2 min.", "icet and the learned potential PET-MAD, search for a special quasirandom structure, and its relaxation to start DFT from (81 atoms): 58 s on 4 vCPUs (AMD EPYC).", "HSE06 single point with unfolded bands (81 atoms, 1 k-point, bands at 6 k-points): 47 min on 16 vCPUs (AMD EPYC).", "Together these used 30 vCPU-hours.", "Of these, the runs added for a random alloy's supercell used 30 vCPU-hours.", "Its runs, timed or not, include those on its pure end members."]}}